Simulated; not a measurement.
{"formula": "RbFeRuCl6", "space_group": "C2", "property": "band gap", "method": {"name": "HSE06, without phonons or spin–orbit coupling", "program": "dft", "known_error": "In our tests on 44 magnetic insulators of 3d metals, HSE06 missed the measured gap, mostly an edge of absorption, by 0.7 eV on average, and was usually too wide."}, "notes": ["The least direct gap is taken within one spin.", "HSE06's band edges were sought on its k-mesh, at points where the ground state's bands lie at or near their edges, and where its own levels pointed to a narrower gap. So a place that symmetry doesn't fix is usually taken from those bands, and is only rough.", "HSE06 can hold up moments and open a false gap in a compound that is really a metal, as many with one d electron or a mixed valence are.", "An atomic sphere holds only a third to three quarters of a 4d or 5d ion's spin.", "Coordinates of k are in the reciprocal axes of the conventional cell.", "The remaining notes are on the crystal's structure and ground state.", "The crystal's structure is within 0.1 Å of space group P312.", "r²SCAN+U+rVV10 can choose the wrong magnetic order, or give one to a crystal that really has none.", "With a U, an order of the d orbitals can distort a crystal far more than it really does."], "caution": "The crystal's structure or ground state is in some doubt; see the notes after the results.", "structure": {"cell": {"a": 6.265, "b": 10.871, "c": 7.294, "beta": 90.33}, "sites": [["Rb", "2a", 0, 0, 0], ["Fe", "2b", 0, 0.3319, 0.5], ["Ru", "2b", 0, 0.6672, 0.5], ["Cl", "4c", 0.1288, 0.5053, 0.6905], ["Cl", "4c", 0.1697, 0.8127, 0.6886], ["Cl", "4c", 0.1896, 0.178, 0.6866]], "relaxed_in": "r²SCAN+U+rVV10 (U = 2.5 eV on Fe)", "starting_structure": "a calculated one from the Alexandria database"}, "values": {"band_gap_eV": 1.0, "gap_type": "indirect", "valence_top_at": "zone-boundary point k = (0.5, 0.5, 0)", "conduction_bottom_at": "Γ", "least_direct_gap_eV": 1.05, "least_direct_gap_at": "near k = (0.33, 0, 0)", "sizes_of_the_largest_moments_within_atomic_spheres_μB": {"Fe": 4.1, "Ru": 0.13}}, "ground_state": {"method": "r²SCAN+U+rVV10", "program": "dft", "energy_above_hull_meV_per_atom": 45, "band_gap_eV": 0.6, "magnetic_order": "ferromagnetic", "kind_of_order_is_decided_in_this_method": false}, "notes_on_the_results": {"notes": ["Both edges belong to the minority spin.", "The remaining notes are on the crystal's structure and ground state.", "The crystal's relaxation began in space group P312 with 9 atoms in the primitive cell, and didn't keep that symmetry.", "The magnetic order is undecided, since the lowest states are too close to rank with confidence.", "The gap depends on the order: in r²SCAN+U+rVV10 and on the same k-points, another state, with opposed spins and no net moment, has a gap that is 0.07 eV wider.", "The ground state leaves out spin–orbit coupling, which is strong on Ru, and can change or remove the moments, and with them the order and any gap."]}, "run_times": {"this_property": ["HSE06 single point with band energies (9 atoms, 36 k-points, bands at 4 k-points, spin-polarised): 77 s on 16 vCPUs (Intel Xeon).", "PBEsol+U single point (9 atoms, 12 k-points, spin-polarised): 7 s on 4 vCPUs (Intel Xeon).", "HSE06 single point (9 atoms, 36 k-points, spin-polarised): 19 s on 16 vCPUs (Intel Xeon).", "Together these used 26 vCPU-minutes."]}}